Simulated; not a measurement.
{"formula": "CdSb", "space_group": "Pbca", "property": "a structure, formation energy and energy above competing phases from up to four learned potentials", "method": {"name": "a look by learned potentials, starting from the crystal as relaxed in r²SCAN+rVV10", "program": "UPET 0.3.1; MACE 0.3.16; ASE 3.30", "run_in": "the learned potential PET-MAD", "as_run": ["Learned potentials relaxed the crystal again, with its symmetry kept, so the structure and all values here come from their relaxations and not from DFT's. They give no moments and no gap. This is PET-MAD's structure."], "in_general": "Up to four learned potentials, and not DFT, relax the crystal, its elements and its likeliest competing phases: PET-MAD 1.6 and PET-OMATPES, which learned r²SCAN, and PET-OMat and MACE-MPA-0, which learned PBE. The first that suits it gives the values. None has dispersion or tells magnetic orders apart. For nine in ten dense, nonmagnetic crystals, volume was within 1% of r²SCAN's, and energy above competing phases within 25 meV per atom. ASE relaxes each structure, and our own scripts compare their energies. A gas is taken as a solid, with a fixed correction to r²SCAN's gas in the potentials that learned that functional."}, "notes": ["potential | learned from | space group | volume (Å³ per atom) | formation energy (eV per atom) | height above the lowest mixture (meV per atom)", "Fixed settings of the potentials' relaxations of a crystal and its competing phases, unless a run says otherwise: BFGS moves the atoms and the cell together, in steps of up to 0.15 Å, until the forces are under 0.003 eV/Å or ten energies in a row lie within 0.04 meV per atom. It stops after 300 steps, or fewer in a cell of over 20 atoms, and has then settled only if its energy moved by under 2 meV per atom in the last fifth of those steps."], "values": {"volume_in_a_learned_potential_at_its_own_relaxed_structure_in_Å³_per_atom": 29.3, "formation_energy_in_a_learned_potential_at_its_own_relaxed_structures_in_eV_per_atom": -0.11, "energy_above_competing_phases_in_a_learned_potential_at_its_own_relaxed_structures_in_meV_per_atom": -26}, "structure": {"cell": {"a": 6.495, "b": 8.283, "c": 8.573}, "sites": [["Cd", "8c", 0.0457, 0.1207, 0.1334], ["Sb", "8c", 0.1398, 0.574, 0.8966]], "relaxed_in": "r²SCAN+rVV10", "starting_structure": "a measured one from the Crystallography Open Database"}, "notes_on_the_results": {"notes": ["Learned potentials relaxed the crystal again, with its symmetry kept, so the structure and all values here come from their relaxations and not from DFT's. They give no moments and no gap. This is PET-MAD's structure.", "Relaxed CdSb: space group Pbca, 16 atoms in the primitive cell, 29.30 Å³ per atom, 6.64 g/cm³", "{\"group\": \"Pbca\", \"cell\": {\"a\": 6.529, \"b\": 8.317, \"c\": 8.633}, \"sites\": [[\"Cd\", \"8c\", 0.0454, 0.1228, 0.1335], [\"Sb\", \"8c\", 0.1404, 0.572, 0.8966]]}", "Neighbours: Cd has 4 Sb at 2.83 to 3.11 Å and 1 Cd at 3.14 Å. Sb has 4 Cd at 2.83 to 3.11 Å and 1 Sb at 2.83 Å.", "PET-MAD | r²SCAN | Pbca | 29.30 | −0.110 | −26", "PET-OMATPES | r²SCAN | Pbca | 29.45 | −0.098 | −19", "PET-OMat | PBE | Pbca | 30.22 | −0.037 | −16", "MACE-MPA-0 | PBE | Pbca | 30.34 | −0.046 | −19", "Each potential's energies are on its own scale. It relaxed the elements too, and the listed phases that were likeliest to compete: 8 compounds of other formulas. In PET-MAD the energy above these competing phases is −26 meV per atom, which is the height above the mixture.", "In PET-MAD and PET-OMat, the lowest mixture is 83% Cd₃Sb₂ (structure by analogy, space group P4_2/nmc) and 17% elemental Sb (space group R-3m), by atoms. In PET-OMATPES, it is 62% Cd₃Sb₂ (structure by analogy, space group P4_2/nmc) and 38% CdSb₂ (structure by analogy, space group Pna2_1), by atoms. In MACE-MPA-0, it is 92% Cd₆Sb₅ (space group R-3c) and 8% elemental Sb (space group R-3m), by atoms.", "Relaxing the crystal took 11 steps in PET-MAD, 14 steps in PET-OMATPES (from PET-MAD's result), 14 steps in PET-OMat and 11 steps in MACE-MPA-0."]}, "run_times": {"this_calculation": ["The learned potentials MACE-MPA-0, PET-MAD, PET-OMat and PET-OMATPES, relaxation in each, 13 runs: from 17 s (16 atoms) to 84 s (34 atoms) on 4 vCPUs (AMD EPYC), summing to 9.9 min."]}}